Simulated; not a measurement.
{"formula": "SrV2(P2O7)2", "space_group": "P-1", "property": "lattice thermal conductivity", "of": {"temperature_K": 300}, "method": {"name": "the phonons' Boltzmann equation with three-phonon, four-phonon and isotope scattering but none by spins, and wave-like tunnelling between branches, on forces from r²SCAN+U", "program": "The DFT code, phono3py 4.13 and FourPhonon 1.3, with our own scripts for the force constants", "known_error": "In our test of r²SCAN near 300 K on 44 crystals that are bonded in three dimensions, it lay typically 13% above single crystals' measured values and 50% above polycrystals', and one in ten was off by a factor of 2. None of those was a metal or a magnet, or held hydrogen."}, "notes": ["The crystal is taken as perfectly ordered, and any mixing of its elements on one kind of site, as in a solid solution, would usually lower the conductivity, and greatly if their masses differ widely.", "The conductivity is a mean over directions, for the perfect lattice as it is at 0 K, whether or not that survives to this temperature.", "The force constants were fitted to the forces in 142 randomly displaced supercells, with Born charges found by perturbation theory with PBEsol+U, on the crystal as relaxed in that, with a U of 2.4 eV on V.", "The forces are those of the ferromagnetic state that was calculated, at 0 K. Heat that the spins carry is left out, and so is their scattering of phonons. That scattering would lower the lattice's part, above all where the spins are disordered. In our test at 300 K, MnF₂, MnO and MnTe, and NiO and Fe₂O₃ with a U, came out at 0.7 to 1.4 times their measured conductivities, but Cr₂O₃ at 3.4 times.", "The strongest bonds set the cubic forces' share, which says little of a loosely held atom.", "The carriers' medians are weighted by the heat that each mode carries, and that of the free path needn't be the product of the other two. These medians follow whichever modes still carry the heat, so more scattering can raise them.", "Branches are counted from the lowest at each wavevector.", "The phonons' mesh has 315 wavevectors, and a listed mode's share of the heat is that of all its equivalent wavevectors together. The modes nearest Γ also stand for the longer waves that the mesh misses, so their shares, and those of the lowest frequencies, depend on the mesh.", "Tunnelling between branches is in the conductivity, and is left out of the shares of the heat and of the medians.", "The grains' walls are taken to scatter every phonon. The values by axis within one grain have the bulk crystal's tunnelling.", "An element's sites are numbered in the order in which the structure lists them.", "The heat capacity and the diffusivity too are the vibrations' alone.", "Wavevectors q are in the reciprocal axes of the conventional cell.", "The remaining notes are on the crystal's structure and ground state.", "In our tests on oxides, the gap in r²SCAN with a U missed measured ones by 0.5 eV on average, and was about as often too wide as too narrow.", "r²SCAN+U can choose the wrong magnetic order, or give one to a crystal that really has none."], "caution": "The crystal's structure or ground state is in some doubt; see the notes after the results.", "values": {"conductivity_W_per_m_K": 2.7, "conductivity_by_axis_W_per_m_K": {"a": 3.0, "b": 3.0, "c": 2.2}, "principal_conductivities_W_per_m_K": [2.2, 2.8, 3.0], "isotopically_pure_conductivity_W_per_m_K": 2.7, "conductivity_in_100_nm_grains_W_per_m_K": 2.4, "conductivity_by_axis_within_one_100_nm_grain_W_per_m_K": {"a": 2.6, "b": 2.5, "c": 2.0}, "frequency_below_which_heat_is_carried_in_100_nm_grains_cm-1": {"50%": 98, "90%": 350}, "percent_of_heat_by_the_lowest_three_branches_in_100_nm_grains": 39, "lattice_thermal_diffusivity_mm2_per_s": 1.3, "isochoric_heat_capacity_MJ_per_m3_K": 2.15, "heat_carriers": {"median_free_path_nm": 6.1, "median_speed_km_per_s": 2.6, "median_lifetime_ps": 2.4, "percent_of_heat_capacity_that_carries_half_the_heat": 2.5}, "frequency_below_which_heat_is_carried_cm-1": {"50%": 87, "90%": 323}, "percent_of_heat_by_frequency_cm-1": {"0 to 50": 29, "50 to 100": 28, "100 to 150": 14, "150 to 200": 9, "200 to 250": 4, "250 to 300": 4, "300 to 350": 3, "350 to 400": 2, "400 to 450": 1, "450 to 500": 1, "over 500": 4}, "percent_of_heat_by_branch": {"1": 15, "2": 17, "3": 15, "4": 9, "5": 6, "6": 4, "7 to 63": 35}, "modes_that_carry_the_most_heat": [{"branch": 1, "at": "q = (1/9, 1/7, 0)", "equivalent_wavevectors": 2, "frequency_cm-1": 32, "speed_km_per_s": 4.0, "lifetime_ps": 24, "percent_of_heat": 3.1}, {"branch": 2, "at": "q = (1/9, 0, 0)", "equivalent_wavevectors": 2, "frequency_cm-1": 32, "speed_km_per_s": 4.2, "lifetime_ps": 18, "percent_of_heat": 2.5}, {"branch": 2, "at": "q = (1/9, 1/7, 0)", "equivalent_wavevectors": 2, "frequency_cm-1": 39, "speed_km_per_s": 4.1, "lifetime_ps": 16, "percent_of_heat": 2.0}, {"branch": 3, "at": "q = (0, 1/7, 0)", "equivalent_wavevectors": 2, "frequency_cm-1": 50, "speed_km_per_s": 6.2, "lifetime_ps": 7.6, "percent_of_heat": 2.0}, {"branch": 3, "at": "q = (0, 0, 1/5)", "equivalent_wavevectors": 2, "frequency_cm-1": 47, "speed_km_per_s": 4.9, "lifetime_ps": 8.4, "percent_of_heat": 1.9}, {"branch": 3, "at": "q = (1/9, 0, 0)", "equivalent_wavevectors": 2, "frequency_cm-1": 47, "speed_km_per_s": 4.8, "lifetime_ps": 9.9, "percent_of_heat": 1.8}, {"branch": 2, "at": "q = (0, 1/7, 0)", "equivalent_wavevectors": 2, "frequency_cm-1": 26, "speed_km_per_s": 3.7, "lifetime_ps": 19, "percent_of_heat": 1.8}, {"branch": 2, "at": "q = (0, 0, 1/5)", "equivalent_wavevectors": 2, "frequency_cm-1": 35, "speed_km_per_s": 4.1, "lifetime_ps": 12, "percent_of_heat": 1.8}], "heat_capacity_weighted_anharmonic_linewidth_percent_of_frequency": 2.2, "cubic_forces_at_classical_thermal_displacements_percent_of_harmonic": 13, "four_phonon_percent_of_heat_carrying_phonons_scattering": 15, "tunnelling_percent_of_conductivity": 15}, "structure": {"cell": {"a": 4.815, "b": 7.141, "c": 7.882, "alpha": 89.67, "beta": 87.43, "gamma": 73.3}, "sites": [["Sr", "1a", 0, 0, 0], ["V", "1b", 0, 0, 0.5], ["V", "1e", 0.5, 0.5, 0], ["P", "2i", 0.0283, 0.384, 0.2472], ["P", "2i", 0.382, 0.2266, 0.7039], ["O", "2i", 0.085, 0.2012, 0.3507], ["O", "2i", 0.1202, 0.6482, 0.9152], ["O", "2i", 0.1773, 0.0977, 0.7096], ["O", "2i", 0.1976, 0.4432, 0.6507], ["O", "2i", 0.301, 0.4426, 0.2073], ["O", "2i", 0.3824, 0.8276, 0.4332], ["O", "2i", 0.4884, 0.237, 0.8841]], "relaxed_in": "r²SCAN+U (U = 1 eV on V)", "starting_structure": "a calculated one from the Materials Project"}, "ground_state": {"method": "r²SCAN+U", "program": "dft", "energy_above_hull_meV_per_atom": 0, "magnetic_order": "ferromagnetic", "kind_of_order_is_decided_in_this_method": false}, "notes_on_the_results": {"notes": ["The direction of the lowest principal value lies 7° from c.", "The conductivity would be 17% higher without four-phonon scattering, and 1% lower in the relaxation-time approximation.", "Our own correction for the longest sound waves, which phono3py's mesh samples poorly, gives 11% of the conductivity.", "Tunnelling isn't calculated again for the mean values without four-phonon scattering, with one isotope of each element and in grains, but is held at 0.42 W/(m K).", "By the fitted force constants, the lowest optical mode at Γ is 53 cm⁻¹, moving the atoms mostly along a, with 81% of its kinetic energy on Sr and 10% on O; and the lowest mode of the waves that double the cell, at q = (0, 0, 1/2), is 36 cm⁻¹, with 53% of its kinetic energy on O (22% on O1), 30% on Sr and 14% on P (12% on P2). Under 40 cm⁻¹ the fit can be off by tens of cm⁻¹, and can hide a weak instability.", "A separate calculation of its harmonic spectrum, by frozen waves, found no imaginary mode at its own wavevectors.", "The remaining notes are on the crystal's structure and ground state.", "The magnetic order is undecided, since the lowest states are too close to rank with confidence.", "The gap depends on the order: in r²SCAN+U and on the same k-points, another state, with opposed spins and no net moment, has a gap that is 0.07 eV wider."]}, "run_times": {"this_property": ["Drawing of randomly displaced supercells: 4 s on 4 vCPUs (AMD EPYC).", "r²SCAN+U single point, 146 runs (spin-polarised): from 32 s (63 atoms, 2×2×2 k-mesh) to 8.9 min (105 atoms, 2×2×2 k-mesh) on 16 vCPUs (AMD EPYC), summing to 4.7 h.", "PBEsol+U single point, 4 runs (21 atoms, spin-polarised): from 14 s (24 k-points, light settings) to 37 s (45 k-points) on 4 vCPUs (Intel Xeon), summing to 1.7 min.", "PBEsol+U single point (21 atoms, 160 k-points, spin-polarised): 22 s on 16 vCPUs (AMD EPYC).", "PBEsol+U search for the lowest filling of the orbitals, 2 runs (21 atoms, 12 k-points, spin-polarised, light settings): 34 to 60 s each on 4 vCPUs (Intel Xeon).", "PBEsol+U relaxation (21 atoms, 45 k-points, spin-polarised, 8 steps): 23 s on 16 vCPUs (AMD EPYC).", "PBEsol+U single point with band energies, 2 runs (21 atoms, 160 k-points, spin-polarised): 19 s (bands at 69 k-points) and 26 s (bands at 156 k-points) on 16 vCPUs (AMD EPYC).", "PBEsol+U DFPT permittivity and Born charges with their ground state (21 atoms, 60 k-points, 240-point k-mesh for the field's response in a reduced basis, spin-polarised): 6.7 min on 16 vCPUs (AMD EPYC).", "phono3py and FourPhonon, phonon Boltzmann transport with three-phonon scattering and randomly sampled four-phonon processes, after a fit of force constants to given forces (21 atoms, 315 three-phonon q-points): 17 min on 16 vCPUs (AMD EPYC).", "Together these used 83 vCPU-hours."]}}